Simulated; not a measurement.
{"formula": "NaCe3GeS7", "space_group": "P6_3", "property": "lattice thermal conductivity", "of": {"temperature_K": 600}, "method": {"name": "the phonons' Boltzmann equation with three-phonon, four-phonon and isotope scattering but none by spins, and wave-like tunnelling between branches, on forces from r²SCAN", "program": "The DFT code, phono3py 4.13 and FourPhonon 1.3, with our own scripts for the force constants", "known_error": "In our test of r²SCAN near 300 K on 7 crystals with such strongly damped phonons, it was typically a factor of 1.4 from the measured value, and mostly too low. None of those was a metal or a magnet, or held hydrogen."}, "notes": ["The crystal is taken as perfectly ordered, and any mixing of its elements on one kind of site, as in a solid solution, would usually lower the conductivity, and greatly if their masses differ widely.", "The conductivity is a mean over directions, for the perfect lattice as it is at 0 K, whether or not that survives to this temperature.", "The force constants were fitted to the forces in 58 randomly displaced supercells, with Born charges found by perturbation theory with PBEsol+U, on the crystal as relaxed in that, with a U of 4 eV on Ce.", "The forces are those of the ferromagnetic state that was calculated, at 0 K. Heat that the spins carry is left out, and so is their scattering of phonons. That scattering would lower the lattice's part, above all where the spins are disordered. In our test at 300 K, MnF₂, MnO and MnTe, and NiO and Fe₂O₃ with a U, came out at 0.7 to 1.4 times their measured conductivities, but Cr₂O₃ at 3.4 times.", "The strongest bonds set the cubic forces' share, which says little of a loosely held atom.", "The carriers' medians are weighted by the heat that each mode carries, and that of the free path needn't be the product of the other two. These medians follow whichever modes still carry the heat, so more scattering can raise them.", "Branches are counted from the lowest at each wavevector.", "The phonons' mesh has 275 wavevectors, and a listed mode's share of the heat is that of all its equivalent wavevectors together. The modes nearest Γ also stand for the longer waves that the mesh misses, so their shares, and those of the lowest frequencies, depend on the mesh.", "Tunnelling between branches is in the conductivity, and is left out of the shares of the heat and of the medians.", "An element's sites are numbered in the order in which the structure lists them.", "The heat capacity and the diffusivity too are the vibrations' alone.", "Wavevectors q are in the reciprocal axes of the conventional cell.", "The remaining notes are on the crystal's structure and ground state.", "r²SCAN leaves the 4f electron of trivalent Ce at the Fermi level, which can make an insulator a metal. A partly filled 4f shell has several states in r²SCAN, and a calculation can end in one that is up to 0.1 eV per atom above the lowest.", "r²SCAN can choose the wrong magnetic order, or give one to a crystal that really has none."], "caution": "Some of these results are doubtful; see the notes after them.", "values": {"conductivity_W_per_m_K": 1.1, "conductivity_by_axis_W_per_m_K": {"a": 0.96, "b": 0.96, "c": 1.3}, "isotopically_pure_conductivity_W_per_m_K": 1.1, "conductivity_in_100_nm_grains_W_per_m_K": 0.9, "conductivity_by_axis_within_one_100_nm_grain_W_per_m_K": {"a": 0.79, "b": 0.79, "c": 1.1}, "frequency_below_which_heat_is_carried_in_100_nm_grains_cm-1": {"50%": 43, "90%": 112}, "percent_of_heat_by_the_lowest_three_branches_in_100_nm_grains": 73, "lattice_thermal_diffusivity_mm2_per_s": 0.6, "isochoric_heat_capacity_MJ_per_m3_K": 1.78, "heat_carriers": {"median_free_path_nm": 20, "median_speed_km_per_s": 2.6, "median_lifetime_ps": 6.0, "percent_of_heat_capacity_that_carries_half_the_heat": 0.37}, "frequency_below_which_heat_is_carried_cm-1": {"50%": 37, "90%": 90}, "percent_of_heat_by_frequency_cm-1": {"0 to 40": 54, "40 to 60": 25, "60 to 80": 9, "80 to 100": 3, "100 to 120": 2, "120 to 140": 1, "140 to 160": 2, "over 160": 4}, "percent_of_heat_by_branch": {"1": 26, "2": 27, "3": 25, "4": 4, "5": 2, "6": 1, "7 to 72": 15}, "modes_that_carry_the_most_heat": [{"branch": 3, "at": "q = (1/5, 0, 0)", "equivalent_wavevectors": 6, "frequency_cm-1": 35, "speed_km_per_s": 4.4, "lifetime_ps": 11, "percent_of_heat": 9.0}, {"branch": 3, "at": "q = (1/5, 0, 1/11)", "equivalent_wavevectors": 12, "frequency_cm-1": 44, "speed_km_per_s": 4.5, "lifetime_ps": 6.0, "percent_of_heat": 8.2}, {"branch": 2, "at": "q = (1/5, 0, 1/11)", "equivalent_wavevectors": 12, "frequency_cm-1": 25, "speed_km_per_s": 2.6, "lifetime_ps": 12, "percent_of_heat": 5.7}, {"branch": 1, "at": "q = (1/5, 0, 1/11)", "equivalent_wavevectors": 12, "frequency_cm-1": 22, "speed_km_per_s": 2.5, "lifetime_ps": 13, "percent_of_heat": 5.3}, {"branch": 3, "at": "q = (0, 0, 1/11)", "equivalent_wavevectors": 2, "frequency_cm-1": 24, "speed_km_per_s": 4.6, "lifetime_ps": 27, "percent_of_heat": 5.2}, {"branch": 1, "at": "q = (1/5, 0, 0)", "equivalent_wavevectors": 6, "frequency_cm-1": 20, "speed_km_per_s": 2.6, "lifetime_ps": 17, "percent_of_heat": 4.6}, {"branch": 2, "at": "q = (1/5, 0, 0)", "equivalent_wavevectors": 6, "frequency_cm-1": 22, "speed_km_per_s": 2.9, "lifetime_ps": 13, "percent_of_heat": 4.5}, {"branch": 2, "at": "q = (1/5, 0, 2/11)", "equivalent_wavevectors": 12, "frequency_cm-1": 35, "speed_km_per_s": 2.6, "lifetime_ps": 7.0, "percent_of_heat": 2.4}], "heat_capacity_weighted_anharmonic_linewidth_percent_of_frequency": 4.2, "cubic_forces_at_classical_thermal_displacements_percent_of_harmonic": 25, "four_phonon_percent_of_heat_carrying_phonons_scattering": 8, "tunnelling_percent_of_conductivity": 25}, "structure": {"cell": {"a": 10.347, "c": 5.877}, "sites": [["Na", "2a", 0, 0, 0], ["Ce", "6c", 0.1278, 0.3603, 0.2699], ["Ge", "2b", "1/3", "2/3", 0.8541], ["S", "2b", "1/3", "2/3", 0.4815], ["S", "6c", 0.0907, 0.2562, 0.748], ["S", "6c", 0.1081, 0.587, 0.0053]], "relaxed_in": "r²SCAN", "starting_structure": "a calculated one from the Materials Project"}, "ground_state": {"method": "r²SCAN", "program": "dft", "energy_above_hull_meV_per_atom": 2, "magnetic_order": "ferromagnetic", "kind_of_order_is_decided_in_this_method": false}, "notes_on_the_results": {"notes": ["The conductivity would be 6% higher without four-phonon scattering, and unchanged in the relaxation-time approximation.", "Our own correction for the longest sound waves, which phono3py's mesh samples poorly, gives 14% of the conductivity.", "The grains' walls are taken to scatter every phonon. The conductivity in grains includes 0.27 W/(m K) of tunnelling, which was calculated again with the walls' scattering added to the modes' widths. The values by axis within one grain include tunnelling.", "Tunnelling isn't calculated again for the mean values without four-phonon scattering and with one isotope of each element, but is held at 0.27 W/(m K).", "By the fitted force constants, the lowest optical mode at Γ is 52 cm⁻¹, moving the atoms mostly perpendicular to c, with 84% of its kinetic energy on Ce and 16% on S (11% on S2); and the lowest mode of the waves that double the cell, at M, is 44 cm⁻¹, moving the atoms mostly perpendicular to c, with 68% of its kinetic energy on Ce and 23% on S (13% on S2). A mode can be low because its atoms are heavy, so these shares needn't show which atom is held most loosely.", "At 600 K its phonons are strongly damped. Heat then also shifts their frequencies, which is left out, and can change the value by a third or more.", "The fitted force constants give no imaginary phonon.", "Its stability wasn't tested further by a spectrum from frozen waves.", "The remaining notes are on the crystal's structure and ground state.", "The magnetic order is undecided, since the lowest states are too close to rank with confidence.", "Beside the open 4f shell of trivalent Ce, the gap in r²SCAN usually opens at the 4f levels, and one of this size was typically a third of HSE06's in our tests."]}, "run_times": {"this_property": ["Drawing of randomly displaced supercells: 2 s on 4 vCPUs (AMD EPYC).", "r²SCAN single point, 62 runs (spin-polarised): from 1.7 min (72 atoms, 3 k-points) to 20 min (120 atoms, 12 k-points) on 16 vCPUs, summing to 5.8 h.", "PBEsol+U single point, with its SCF unconverged (24 atoms, 36 k-points, spin-polarised): 24 min on 4 vCPUs (AMD EPYC).", "PBEsol+U single point, 2 runs (24 atoms, spin-polarised): 2.2 min (112 k-points) and 8.2 min (36 k-points) on 16 vCPUs.", "PBEsol+U single point, 3 runs (24 atoms, spin-polarised): from 50 s (16 k-points, light settings) to 1.9 min (36 k-points) on 4 vCPUs (Intel Xeon), summing to 3.6 min.", "PBEsol+U search for the lowest filling of the orbitals, 2 runs (24 atoms, 12 k-points, spin-polarised, light settings): 76 s to 14 min each on 4 vCPUs.", "PBEsol+U relaxation (24 atoms, 36 k-points, spin-polarised, 8 steps): 8.8 min on 16 vCPUs (Intel Xeon).", "PBEsol+U single point with band energies, 2 runs (24 atoms, 112 k-points, spin-polarised): 84 s (bands at 36 k-points) and 91 s (bands at 18 k-points) on 16 vCPUs (AMD EPYC).", "PBEsol+U DFPT permittivity and Born charges with their ground state (24 atoms, 45 k-points, 288-point k-mesh for the field's response in a reduced basis, spin-polarised): 8.7 min on 32 vCPUs (Intel Xeon).", "phono3py and FourPhonon, phonon Boltzmann transport with three-phonon scattering and randomly sampled four-phonon processes, after a fit of force constants to given forces (24 atoms, 275 three-phonon q-points): 3.7 min on 16 vCPUs (Intel Xeon).", "Together these used 108 vCPU-hours."]}}